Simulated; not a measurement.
{"formula": "SrNiSi2O6", "space_group": "C2/c", "property": "effective masses", "method": {"name": "r²SCAN+U without spin–orbit coupling or phonons, as the bare bands' conductivity masses, averaged over each edge's carriers at 300 K", "program": "The DFT code and BoltzTraP2 26.3.1"}, "notes": ["A carrier's mass is the harmonic mean over directions.", "The distance to the next band is the least at one k-point, among the states within 0.1 eV of the edge.", "The moments are held in their order, which a real crystal may have lost at 300 K. Another order, even of nearly the same energy, can halve or double a heavy mass.", "Values are capped at 50 mₑ. A heavier mass is only rough, and the interpolation's noise can make it far too light.", "These masses can depend strongly on the U, and with the same U two codes differed by a quarter in one of our tests. Real carriers in such a crystal may hop as small polarons, which are left out.", "The remaining notes are on the crystal's structure and ground state.", "In our tests on oxides of divalent Mn or Ni, the gap in r²SCAN with a U was mostly too narrow, by up to 1.8 eV.", "r²SCAN+U can choose the wrong magnetic order, or give one to a crystal that really has none."], "caution": "Some of these results are doubtful; see the notes after them.", "structure": {"cell": {"a": 9.822, "b": 9.184, "c": 5.261, "beta": 104.9}, "sites": [["Sr", "4e", 0, 0.1992, 0.25], ["Ni", "4e", 0, 0.5921, 0.25], ["Si", "8f", 0.2166, 0.0909, 0.7892], ["O", "8f", 0.1145, 0.4215, 0.1361], ["O", "8f", 0.1463, 0.2461, 0.7085], ["O", "8f", 0.1531, 0.0151, 0.0226]], "relaxed_in": "r²SCAN+U (U = 2.4 eV on Ni)", "starting_structure": "a calculated one from the Open Quantum Materials Database"}, "values": {"electron_mass_mₑ": "over 50", "electron_masses_by_direction_mₑ": {"along a": 48, "along b": "over 50", "normal to the ab plane": "over 50"}, "electron_density_of_states_mass_mₑ": 22, "effective_density_of_conduction_states_at_300_K_per_cm3": 2.5e+21, "distance_to_the_next_conduction_band_of_its_spin_eV": 0.0, "hole_mass_mₑ": 7.1, "hole_masses_by_direction_mₑ": {"at 3° from c": 4.2, "along b": 6.4, "at 3° from the normal to the bc plane": 34}, "hole_density_of_states_mass_mₑ": 5.0, "effective_density_of_valence_states_at_300_K_per_cm3": 2.8e+20, "distance_to_the_next_valence_band_of_its_spin_eV": 0.03}, "ground_state": {"method": "r²SCAN+U", "program": "dft", "energy_above_hull_meV_per_atom": 0, "magnetic_order": "antiferromagnetic"}, "notes_on_the_results": {"notes": ["Electrons: 47.9 mₑ along a, 57 along b and 150 normal to the ab plane, with a harmonic mean of 66. Their density-of-states mass, with all bands and valleys, is 21.5 mₑ. At the edge's own wavevector, the next band of its spin lies 0.05 eV higher. Among the states within 0.1 eV of the edge, that vertical distance falls to zero.", "The magnetic cell is twice as large as the crystal's primitive cell. That folds the bands, so the next band can be the same one, brought from another wavevector."], "on_the_method": {"known_error": "We have no test on magnets or on bands as narrow as its electrons' and holes', whose masses depend strongly on the functional and the U, and whose real carriers often hop as small polarons."}}, "run_times": {"this_property": ["r²SCAN+U single point with band energies, 7 runs (40 atoms, 90 k-points, spin-polarised): from 32 s (bands at 1 k-point) to 2.3 min (bands at 160 k-points) on 16 vCPUs (AMD EPYC), summing to 11 min.", "BoltzTraP2, band interpolation and Boltzmann transport (40 atoms, 20 bands, 143 irreducible k-points): 5 s on 4 vCPUs (Intel Xeon).", "Together these used 3.0 vCPU-hours."]}}